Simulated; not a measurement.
{"formula": "YPd2F8", "space_group": "C2/m", "property": "lattice thermal conductivity", "of": {"temperature_K": 300}, "method": {"name": "harmonic phonons by finite displacements in r²SCAN", "program": "Our DFT code for the forces and phonopy 4.13 for the interpolation, with our own scripts for the force constants and sums", "known_error": "In our tests of r²SCAN, 11 of 136 crystals with a measured structure had an imaginary mode, and in 7 crystals whose lowest mode was at 20i to 73i cm⁻¹, VASP's lay within 9 cm⁻¹ of it."}, "notes": ["The electrons are smeared by 0.15 eV, which weakens any anomaly that comes from the Fermi surface.", "The k-points can move a metal's low modes far: in our tests a denser mesh raised one by half in one metal, and made a large imaginary one real in another.", "The spectrum is that of this magnetic state, and weak moments that the real metal lacks could hide an instability.", "Wavevectors q are in the reciprocal axes of the conventional cell.", "The remaining notes are on the crystal's structure and ground state.", "Without a U, r²SCAN can turn an insulating oxide or halide with moments into a metal.", "r²SCAN can give a metal moments that are too large, or that the real one lacks, and can choose the wrong order."], "caution": "Some of these results are doubtful; see the notes after them.", "values": {"conductivity_W_per_m_K": null}, "structure": {"cell": {"a": 9.282, "b": 7.097, "c": 4.913, "beta": 99.37}, "sites": [["Y", "2a", 0, 0, 0], ["Pd", "4i", 0.3792, 0, 0.738], ["F", "4i", 0.1666, 0, 0.7388], ["F", "4i", 0.4099, 0, 0.2527], ["F", "8j", 0.1188, 0.2224, 0.2506]], "relaxed_in": "r²SCAN", "starting_structure": "a calculated one from the Alexandria database"}, "ground_state": {"method": "r²SCAN", "program": "our DFT code", "energy_above_hull_meV_per_atom": 111, "magnetic_order": "antiferromagnetic"}, "notes_on_the_results": {"notes": ["No conductivity was calculated, since the Boltzmann equation needs every phonon to be real.", "The imaginary modes weren't calculated again with more k-points, although too few can make one where the bands are steep.", "There are imaginary modes at 3 of the 6 wavevectors that were calculated. The lowest calculated mode is 142i cm⁻¹ at q = (1/2, 1/2, 1/2). It has 97% of its kinetic energy on F, and moves the atoms mostly along c. F moves furthest. So in r²SCAN the crystal would distort at 0 K, but that functional can invent such a mode in a magnetic metal. In our test it gave a stable ferromagnet (hcp Co) a mode of about 250i cm⁻¹ in two codes, where PBEsol has a real one at 266 cm⁻¹.", "The remaining notes are on the crystal's structure and ground state.", "The ground state's Fermi level lies about 0.5 eV below a gap of about 0.4 eV, with 1 hole between them for every 11 atoms."]}, "run_times": {"this_property": ["Our DFT code, r²SCAN single point, 92 runs (spin-polarised): from 22 s (11 atoms, 432 k-points) to 84 s (22 atoms, 6×6×6 k-mesh) on 16 vCPUs (AMD EPYC), summing to 84 min.", "phonopy, phonon spectrum and thermal properties from given force constants (11 atoms): 2 s on 4 vCPUs (AMD EPYC).", "phonopy, phonon density of states from given force constants (11 atoms): 2 s on 4 vCPUs (AMD EPYC).", "Together these used 22 vCPU-hours."]}}